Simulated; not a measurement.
{"formula": "SrLaMg2Ru", "space_group": "P4/mmm", "property": "plasma frequency and Fermi velocity", "method": {"name": "r²SCAN", "program": "The DFT code and BoltzTraP2 26.3.1", "known_error": "In our tests on 28 metals, its plasma frequencies missed the measured ones by 13% in the median and were mostly too high, most of all in the magnets Fe and FeSn, at 1.7 and 2.6 times the measured."}, "notes": ["BoltzTraP2 interpolated the bands from 855 irreducible k-points. The sums over the Fermi surface are at 300 K, without spin–orbit coupling. The plasma frequency is Drude's, unscreened. All electrons are taken to have one mean free path λ, which isn't calculated. Correlations that make electrons heavier are left out."], "values": {"plasma_frequency_eV": 4.35, "rms_fermi_velocity_1e5_m_per_s": 5.43, "resistivity_times_mean_free_path_1e-16_ohm_m2": 14.9, "lowest_plasma_frequency_eV": 3.46, "highest_plasma_frequency_eV": 5.72, "resistivity_times_mean_free_path_along_best_axis_1e-16_ohm_m2": 8.73, "resistivity_times_mean_free_path_along_worst_axis_1e-16_ohm_m2": 22.9}, "structure": {"cell": {"a": 5.388, "c": 5.075}, "sites": [["Sr", "1a", 0, 0, 0], ["La", "1c", 0.5, 0.5, 0], ["Mg", "2e", 0, 0.5, 0.5], ["Ru", "1d", 0.5, 0.5, 0.5]], "relaxed_in": "r²SCAN", "starting_structure": "a calculated one from the Alexandria database"}, "ground_state": {"method": "r²SCAN", "program": "dft", "energy_above_hull_meV_per_atom": 68, "magnetic_order": "none"}, "notes_on_the_results": {"notes": ["The plasma frequency is 3.46 eV in the ab plane and 5.72 along c, with a root mean square of 4.35. On their own k-mesh, these sums have 0.72 states per eV and atom at the Fermi level.", "The resistivity times λ is 22.9 × 10⁻¹⁶ Ω m² in the ab plane and 8.73 along c, with a harmonic mean of 14.9."]}, "run_times": {"this_property": ["r²SCAN single point with band energies, 2 runs (5 atoms, 288 k-points): 20 s (bands at 60 k-points) and 34 s (bands at 140 k-points) on 4 vCPUs (Intel Xeon).", "r²SCAN single point with band energies, 5 runs (5 atoms, 288 k-points): from 7 s to 12 s (both of those: bands at 320 k-points) on 16 vCPUs (Intel Xeon), summing to 49 s.", "BoltzTraP2, band interpolation and Boltzmann transport, 4 runs (5 atoms, 4 bands): from 4 s (343 irreducible k-points) to 7 s (855 irreducible k-points) on 4 vCPUs (AMD EPYC), summing to 21 s.", "Together these used 18 vCPU-minutes."]}}